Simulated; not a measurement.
{"formula": "Sc2HfNi9", "space_group": "P6_3/mmc", "property": "magnetic ground state among collinear orders", "method": {"name": "r²SCAN", "program": "dft", "known_error": "On metals of V to Ni other than oxides and halides in our tests, it told rightly whether a magnet has a net moment or is an antiferromagnet in 82 of 96, made strong magnets' net moments 14% too large on average, and gave moments to 13 of 22 that have no magnetic order. Its competing phases and elements may have used any of our builds. Put on one zero, their energies agreed within 0.13 meV per atom in nine of ten, but about one magnetic run in fifty ended in another state."}, "notes": ["The moments are spins alone, and a site's is that within a sphere whose radius is about 0.4 of its atom's shortest bond.", "A label such as Ni1 counts that element's sites, in the structure's order.", "The values with spin–orbit coupling rest on a further run, with no atom moved and the spins started along c. All the others leave it out.", "Moments that are too large can reverse the polarisation's sign, as they do in iron.", "In our tests r²SCAN made most magnetic metals' net moments too large, a few by over half. A weak moment can be several times too large, and even a large one may not be real."], "caution": "Some of these results are doubtful; see the notes after them.", "values": {"magnetic_order": "ferromagnetic", "kind_of_order_is_decided_in_this_method": false, "net_moment_μB_per_formula_unit": 0.94, "magnetisation_T": 0.072, "site_moments_μB": {"Sc": -0.05, "Hf": -0.04, "Ni1": 0.15, "Ni2": 0.1, "Ni3": 0.13, "Ni4": 0.16}, "spin_polarisation_at_fermi_level_percent": -27, "with_spin_orbit": {"net_spin_moment_μB_per_formula_unit": 0.46}, "without_it_on_the_same_k_points": {"net_spin_moment_μB_per_formula_unit": 0.78}, "list_of_orders": [{"order": "parallel spins", "energy_meV_per_magnetic_atom": 0}, {"order": "spins opposed in half of the Ni4–Ni4 pairs at 4.16 Å (0.2 μB on only half of the Ni)", "energy_meV_per_magnetic_atom": 0.7}, {"order": "no moments", "energy_meV_per_magnetic_atom": 1.7}]}, "structure": {"cell": {"a": 4.752, "c": 15.704}, "sites": [["Sc", "4f", "1/3", "2/3", 0.0419], ["Hf", "2c", "1/3", "2/3", 0.25], ["Ni", "2a", 0, 0, 0], ["Ni", "2b", 0, 0, 0.25], ["Ni", "2d", "1/3", "2/3", 0.75], ["Ni", "12k", 0.1675, 0.335, 0.625]], "relaxed_in": "r²SCAN", "starting_structure": "a calculated one from the Alexandria database"}, "ground_state": {"method": "r²SCAN", "program": "dft", "energy_above_hull_meV_per_atom": 32}, "notes_on_the_results": {"notes": ["By their coarse meshes of k-points, the list's energies can be several meV off.", "The polarisation is averaged over about 0.1 eV, and is negative since it favours the minority spin.", "The magnetic order is undecided, since the lowest states are too close to rank with confidence. One of them has opposed spins and no net moment, and the values are for another. DFT often gives a metal weak moments that the real one lacks, so this one's may not be real.", "This is the lowest state found from 34 collinear starts. The list's distances and energies, per Ni, are from rougher runs with fewer k-points, on the structure relaxed from parallel spins. With the full k-points, and relaxed only where that promised a gain, the best other state lies 0.5 meV per Ni higher."]}}